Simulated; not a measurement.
{"guest": "Ir", "face": "tetragonal WSi₂(112)", "about": "Ir in place of Si, from the face inwards. That bears on whether it gathers at the face of a growing film of WSi2, or is buried in it. The face was cut from the crystal with a = 3.23, c = 7.86 Å, with Si outermost. Its outer atoms shift off their symmetric places, in patterns that lie within 0.02 eV a cell of one another.", "method": "Plane-wave PAW DFT in VASP 6.6.1, with its usual datasets at 450 eV. rev-vdW-DF2 made the structures, from the proposals of the learned potential PET-MAD. RPBE, BEEF-vdW and r²SCAN+rVV10 are single points on those, with all lengths scaled to each one's own lattice. The face is an ideal one, in a small cell with no other defect, and energies are electronic unless they say otherwise. The slab is W20Si48, 10.4 Å thick with its lowest 20 atoms held, in a cell of 0.83 nm² by 24 Å. Its k-mesh is 3×2 shifted for structures and 4×4 shifted for energies, which are extrapolated from a Gaussian smearing of 0.2 eV, and have a dipole correction. The slab's runs have no spin, and each state was tested for a magnet from one start in rev-vdW-DF2. Against rev-vdW-DF2's, lengths are +0.5% in RPBE, +0.0% in BEEF-vdW, -0.6% in r²SCAN+rVV10. The guest is counted from solid Ir, and the atom that it replaces from solid Si, which needn't be in equilibrium with this compound.", "search": "One Si atom was replaced in each of 4 of its planes. At each site, PET-MAD relaxed 32 starts up to 1.5 Å off the site, and DFT the lowest one or two that stayed within 2.4 Å of it and left the other atoms on theirs. Any structure in which whole planes of the film had slid was set aside, even if lower, since these values are for the unfaulted film. The guest may be lower between the atoms, on top of the face, or where a neighbour has filled the site, none of which is sought here, and nor is any barrier.", "known_errors": ["Our check against measurements, mostly quoted ones, had only lone atoms in pure metals, with no halogen and only two on a lattice site. It added the interstitials' zero-point energies. For the deepest H's energy against the enthalpy of solution in the bulk, in 14 cases (H), rev-vdW-DF2 was off by a mean 0.11 eV (24% of their mean size), and by 21% in the changes between them, which met our mark. The first figure is 42% in RPBE, 52% in BEEF-vdW and 23% in r²SCAN+rVV10. For the face's state against the deepest, beside the enthalpy of segregation, in 15 cases (C, S, Si and H), rev-vdW-DF2 was off by a mean 0.29 eV (23% of their mean size), and by 56% in the changes between them, which missed our mark. The first figure is 25% in RPBE, 25% in BEEF-vdW and 30% in r²SCAN+rVV10. Those on a lattice site were off by 0.70 eV (50%) and 0.75 eV (79%), against measurements that we had marked beforehand as weak.", "In random samples, the differences between a case's states and tops moved by a mean 0.01 eV (1% of their mean size) and at most 0.10 eV, in 174 cases, with two more k-points each way in rev-vdW-DF2. Lone atoms' formation energies then moved by a mean 0.01 eV (1% of their mean size) and at most 0.14 eV, in 171 cases. The Bader charges' grid wasn't tested.", "Our DFT code, a second code with its own datasets, differed on the energies between states and tops by a mean 0.02 eV (1% of their mean size) and at most 0.14 eV, in 122 cases, and in r²SCAN+rVV10 by a mean 0.02 eV (1% of their mean size) and at most 0.15 eV, in 122 cases. It didn't repeat the formation energies.", "On lattice sites, a larger slab moved those differences in rev-vdW-DF2 by a mean 0.11 eV (13% of their mean size) and at most 0.53 eV, in 18 cases, and the formation energies by a mean 0.09 eV (5% of their mean size) and at most 0.59 eV, in 20 cases.", "Between the atoms, a larger slab moved those differences in rev-vdW-DF2 by a mean 0.08 eV (4% of their mean size) and at most 0.37 eV, in 9 cases, and the formation energies by a mean 0.05 eV (4% of their mean size) and at most 0.20 eV, in 9 cases.", "With three times the starts, on the same potential, 1 of 119 states and 1 of 15 tops were new or over 0.05 eV lower."], "sites": [{"site_under_the_outermost_atoms_Å": 0.0, "the_guest_lies": "beside or over the vacancy, rather than in it", "formation_energy_eV": {"rev-vdW-DF2": 1.06, "RPBE": 0.86, "BEEF-vdW": 0.89, "r²SCAN+rVV10": 1.01, "range": "0.20 eV, 21% of their mean size", "signs": "agree"}, "energy_over_that_at_4.4_Å_eV": {"rev-vdW-DF2": -1.23, "RPBE": -1.36, "BEEF-vdW": -1.4, "r²SCAN+rVV10": -1.54, "range": "0.31 eV, 22% of their mean size", "signs": "agree"}, "in_rev-vdW-DF2": {"move_off_the_site_Å": 0.99, "height_over_the_clean_face's_outermost_atoms_Å": -0.42, "nearest_neighbours_Å": {"Si": [2.29, 2.3, 2.35], "W": [2.59, 2.73]}, "bader_charge_e": -1.51, "largest_move_of_a_film_atom_Å": 0.52, "it_and_its_neighbours_Å": "Ir 0.00 0.00 -0.42; Si 1.54 1.69 -0.22; Si 1.52 -1.05 -1.78; Si -1.01 0.11 -2.53; W -0.95 -2.26 -1.25; W -0.92 2.44 -1.21"}}, {"site_under_the_outermost_atoms_Å": 0.5, "the_guest_lies": "in the site", "formation_energy_eV": {"rev-vdW-DF2": 0.15, "RPBE": -0.05, "BEEF-vdW": 0.0, "r²SCAN+rVV10": 0.12, "range": "0.20 eV, of values near zero", "signs": "differ"}, "energy_over_that_at_4.4_Å_eV": {"rev-vdW-DF2": -2.14, "RPBE": -2.27, "BEEF-vdW": -2.3, "r²SCAN+rVV10": -2.43, "range": "0.29 eV, 13% of their mean size", "signs": "agree"}, "in_rev-vdW-DF2": {"move_off_the_site_Å": 0.31, "height_over_the_clean_face's_outermost_atoms_Å": -0.22, "nearest_neighbours_Å": {"Si": [2.35, 2.35, 2.52, 2.68], "W": [2.73, 2.73, 2.89]}, "bader_charge_e": -1.18, "largest_move_of_a_film_atom_Å": 0.4, "it_and_its_neighbours_Å": "Ir 0.00 0.00 -0.22; Si -1.91 -1.35 -0.02; Si 1.91 -1.35 -0.02; Si 0.00 2.13 -1.57; Si 0.00 -2.27 -1.63; W -2.33 0.98 -1.25; W 2.33 0.98 -1.25; W 0.00 -0.10 -3.10"}}, {"site_under_the_outermost_atoms_Å": 2.5, "the_guest_lies": "in the site", "formation_energy_eV": {"rev-vdW-DF2": 1.56, "RPBE": 1.5, "BEEF-vdW": 1.57, "r²SCAN+rVV10": 1.71, "range": "0.21 eV, 13% of their mean size", "signs": "agree"}, "energy_over_that_at_4.4_Å_eV": {"rev-vdW-DF2": -0.73, "RPBE": -0.72, "BEEF-vdW": -0.73, "r²SCAN+rVV10": -0.84, "range": "0.12 eV, 16% of their mean size", "signs": "agree"}, "in_rev-vdW-DF2": {"move_off_the_site_Å": 0.32, "height_over_the_clean_face's_outermost_atoms_Å": -2.26, "nearest_neighbours_Å": {"Si": [2.48, 2.52, 2.54, 2.56, 2.85], "W": [2.52, 2.67, 2.77, 2.77, 2.84]}, "bader_charge_e": -1.1, "largest_move_of_a_film_atom_Å": 0.52, "it_and_its_neighbours_Å": "Ir 0.00 0.00 -2.26; Si -0.49 0.12 0.17; W 0.00 -2.24 -1.11; Si 2.27 -0.95 -1.70; Si -0.01 -2.07 -3.73; Si -2.31 -0.93 -1.66; W 0.00 2.46 -1.22; W 2.26 1.33 -3.13; W -2.27 1.33 -3.12; W -0.01 0.19 -5.09; Si 0.00 2.42 -3.76"}}, {"site_under_the_outermost_atoms_Å": 4.4, "the_guest_lies": "in the site", "formation_energy_eV": {"rev-vdW-DF2": 2.29, "RPBE": 2.22, "BEEF-vdW": 2.3, "r²SCAN+rVV10": 2.55, "range": "0.33 eV, 14% of their mean size", "signs": "agree"}, "in_rev-vdW-DF2": {"move_off_the_site_Å": 0.22, "height_over_the_clean_face's_outermost_atoms_Å": -4.23, "nearest_neighbours_Å": {"Si": [2.54, 2.55, 2.61, 2.67, 2.79, 3.09], "W": [2.55, 2.66, 2.75, 2.76, 2.81]}, "bader_charge_e": -0.99, "largest_move_of_a_film_atom_Å": 0.26, "it_and_its_neighbours_Å": "Ir 0.00 0.00 -4.23; Si 2.27 -1.05 -3.77; W -0.02 -2.27 -3.08; Si -2.28 -1.04 -3.76; Si -0.01 -2.14 -5.72; W -0.01 2.42 -3.15; Si -0.03 0.11 -1.57; W 2.28 1.25 -5.12; W -2.30 1.25 -5.11; Si -0.01 2.35 -5.74; W -0.01 0.11 -7.03; Si 2.28 1.21 -2.54"}}], "doubts": ["Some of these results are doubtful; see the notes after them."], "notes_on_the_results": {"doubts": ["The state at 0.0 Å isn't the lowest that was found. A structure with the guest over 2.4 Å from the site lies 1.10 eV lower, in rev-vdW-DF2 on the structures' mesh, and such structures weren't sought for themselves."]}, "run_times": ["rev-vdW-DF2 single points on a crystal at several volumes in VASP, 3 runs (1 to 3 atoms): 327 to 395 s each on 16 vCPUs (AMD EPYC, Intel Xeon).", "RPBE single points on a crystal at several volumes in VASP, 3 runs (1 to 3 atoms): 23 to 76 s each on 16 vCPUs (AMD EPYC, Intel Xeon).", "BEEF-vdW single points on a crystal at several volumes in VASP, 3 runs (1 to 3 atoms): 226 to 552 s each on 16 vCPUs (AMD EPYC, Intel Xeon).", "r²SCAN+rVV10 single points on a crystal at several volumes in VASP, 3 runs (1 to 3 atoms): 80 to 367 s each on 16 vCPUs (AMD EPYC).", "a search with the learned potential PET-MAD, 5 runs (68 atoms): 47 to 108 s each on 16 vCPUs (AMD EPYC, Intel Xeon).", "rev-vdW-DF2 relaxation of a slab in VASP, with the learned potential PET-MAD choosing the steps, 9 runs (68 atoms): 608 to 1,143 s each on 16 vCPUs (AMD EPYC, Intel Xeon).", "rev-vdW-DF2 single point on a slab in VASP, with Bader's charges by critic2, 6 runs (68 atoms): 414 to 703 s each on 16 vCPUs (AMD EPYC).", "RPBE, BEEF-vdW and r²SCAN+rVV10 single points on a slab in VASP, 5 runs (68 atoms): 1,908 to 3,207 s each on 16 vCPUs (AMD EPYC, Intel Xeon).", "rev-vdW-DF2 test for spin in VASP, 5 runs (68 atoms): 1,012 to 4,020 s each on 16 vCPUs (AMD EPYC, Intel Xeon)."]}